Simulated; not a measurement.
{"formula": "Sr2RhO4", "space_group": "I4_1/acd", "property": "a calculation that gave no result", "of": {"calculation": "a calculation of masses in HSE06", "settings": {"carriers": "both"}}, "method": {"name": "a calculation of masses in HSE06, for the crystal as relaxed in r²SCAN", "program": "dft"}, "notes": ["The remaining notes are on the crystal's structure and ground state.", "Without a U, r²SCAN can turn an insulating oxide or halide with moments into a metal.", "r²SCAN can give a metal moments that are too large, or that the real one lacks, and can choose the wrong order."], "caution": "The crystal's structure or ground state is in some doubt; see the notes after the results.", "structure": {"origin_choice": 2, "cell": {"a": 5.448, "c": 25.834}, "sites": [["Sr", "16d", 0, 0.25, 0.0508], ["Rh", "8a", 0, 0.25, 0.375], ["O", "16d", 0, 0.25, 0.2953], ["O", "16f", 0.2004, 0.4504, 0.125]], "relaxed_in": "r²SCAN", "starting_structure": "a calculated one from the Materials Project"}, "ground_state": {"method": "r²SCAN", "program": "dft", "energy_above_hull_meV_per_atom": 0, "magnetic_order": "ferromagnetic", "kind_of_order_is_decided_in_this_method": false}, "notes_on_the_results": {"notes": ["It was stopped before it finished.", "The remaining notes are on the crystal's structure and ground state.", "The magnetic order is undecided, since the lowest states are too close to rank with confidence.", "The Rh ions lie on a symmetry axis and, by a rough count from the net moment, may have their d level partly filled. Uniform strains that split it led to no clearly lower state, but no run started from a Jahn–Teller distortion that alternates from ion to ion. So r²SCAN could have missed a gap that needs such a distortion, or an order of the orbitals or charges.", "The ground state leaves out spin–orbit coupling, which is strong on Rh, and can change or remove the moments, and with them the order and any gap."]}, "run_times": {"this_calculation": ["HSE06 single point with band energies, 339 runs (28 atoms, 75 k-points, spin-polarised): from 3.5 min (bands at 1 k-point) to 16 min (bands at 8 k-points) on 32 vCPUs, summing to 51 h."]}}